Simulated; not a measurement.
{"material": "amorphous SiO₂/largely crystalline HfO₂ with an oxide layer of 75% Sn and 25% Mo", "family": "dipole layers between amorphous silica and largely crystalline hafnia", "design": {"dopant": "Sn", "codopant": "Mo", "share": 25}, "added_cations_1e14_per_cm2": {"Mo": 1.81, "Sn": 5.44}, "method": "Learned potentials made this structure. NEP89 quenched the two films, and PET-MAD relaxed them, and then, with every mass set to 25 u, melted the middle of the stack at 5000 K, held it at 3200 K for 4.5 ps, cooled it to 1400 K in 9 ps and then to 100 K, and relaxed it. r²SCAN at 500 eV (PAW, Γ point, dipole correction) then relaxed it for up to 12 steps, towards 0.12 eV/Å. Atoms tagged 0 stayed where the potentials put them, and those tagged 2 moved as one body. The undoped stacks' and crystalline oxides' values were calculated beforehand in the DFT code, with the same PAW files. A threshold shift is the vacuum step of a blank, which is the same stack with a layer of HfO₂, less this stack's.", "check_against_measurements": "This method missed its check: for six elements, differences between mean shifts were 0.32 V off, where 0.25 was allowed and predicting no change gives 0.44. That supports a large change's direction, and not its size. The other quantities are unchecked. No measured shift was compared for Mo. No measured shift was compared for Sn.", "limits": "There is no silicon channel, gate metal or fixed charge, and the layer was put at the interface by hand. The potentials have no explicit long-range electrostatics. PET-MAD's energies favour large dipoles more than r²SCAN's do, so it probably exaggerates differences between layers. The slab's free faces can set its gap. The melt's height is fixed by an assumed volume for each oxide, which the added thickness mostly repeats.", "note": "This is one small glass. Its step scatters from glass to glass by 0.6 to 1.2 V, depending on the layer, so only the mean of many is a prediction. A state's shares are as the DFT code divides it among the atoms, and another division would give other shares.", "zero_of_the_shifts": "The blank only adds HfO₂ to HfO₂, which should shift nothing, yet its vacuum step lies 0.26 ± 0.05 V from that of the stack with no layer, for an unknown cause. So the zero of these shifts is unsure by about that much, and those from the blank were mostly more negative than the measured ones. This layer's mean shift is negative from the blank and positive from the stack with no layer, so the calculation doesn't show which way it moves a threshold.", "threshold_shift_of_all_cells_V": {"mean": -0.128, "standard_error": 0.074, "cells": 120, "mean_from_the_stack_with_no_layer": 0.146}, "left_out_of_the_mean_because": "the gap was under 0.2 eV", "r2SCAN": {"vacuum_step_hafnia_less_silica_eV": -1.558, "slab_gap_eV": 0.057, "highest_filled_state_shares": {"Si": 0.02, "O": 0.67, "Hf": 0.0, "Mo": 0.02, "Sn": 0.29}, "lowest_empty_state_shares": {"Si": 0.0, "O": 0.95, "Hf": 0.02, "Mo": 0.0, "Sn": 0.02}, "threshold_shift_V": -0.237, "largest_force_left_eV_per_angstrom": 0.062, "dopants": {"Mo": {"effective_coordination_number": 4.04, "oxygen_bond_angstrom": 1.791, "share_of_its_oxygens_on_Si": 0.11, "share_of_its_oxygens_on_Hf": 0.22}, "Sn": {"effective_coordination_number": 4.49, "oxygen_bond_angstrom": 2.028, "share_of_its_oxygens_on_Si": 0.36, "share_of_its_oxygens_on_Hf": 0.4}}, "Si_O_Si_bridges": 42, "oxygens_on_one_Si": 12, "O_O_bonds": 0}, "structure_from_the_learned_potentials": {"cell_angstrom": [10.5, 10.5, 30.0], "elements": "Si O O Si O O Si O O O O O O O O O O O Si Si O Si O O O O Si Si O O Si O O Si Si O Si O Si Si O O O O Si Si O O O O O O O Si Si O O O Si Si Si O O Si O O O Si O O O Si O O O O Hf O O O O Hf O O O O Hf O O O O O O Hf O Hf O O Hf O O O O Hf Hf Hf Hf Hf O Hf Hf Hf Hf O Hf Hf Hf O Hf O O O O Hf O Hf O O O O O O O O O O Hf O O Hf O Hf O O O O O Mo Sn Sn O O Sn Sn O Mo O O O O O O Sn O O O Sn O O O", "tags": "00100110100011011001000010011011101100100111100001101101110010010111010111121121111211222212122221221222112121112122112211122111221212221122211211111111111111111111111111", "positions_angstrom": [[9.808, 4.388, 6.258], [6.827, 3.411, 8.052], [9.394, 6.899, 12.22], [0.954, 9.727, 6.706], [6.502, 7.398, 5.71], [4.996, 7.013, 10.118], [2.951, 4.494, 9.458], [2.878, 5.903, 8.614], [8.626, 7.616, 10.019], [0.759, 0.532, 5.72], [5.803, 4.938, 6.262], [9.678, 7.114, 7.714], [7.993, 4.242, 12.657], [4.31, 1.116, 11.912], [9.866, 4.404, 7.873], [2.867, 8.243, 9.429], [8.351, 2.179, 11.037], [4.779, 7.23, 7.547], [6.358, 0.833, 6.694], [8.478, 0.567, 11.193], [8.28, 4.0, 5.864], [10.03, 7.358, 6.15], [0.396, 3.266, 5.766], [7.738, 0.859, 7.592], [6.68, 4.285, 10.411], [0.888, 8.255, 6.024], [6.811, 3.658, 6.456], [10.034, 7.23, 10.79], [2.806, 9.653, 11.573], [4.859, 0.7, 7.41], [0.039, 4.644, 9.316], [2.777, 7.08, 11.949], [6.484, 2.209, 12.836], [3.263, 0.778, 7.844], [5.842, 3.359, 9.343], [3.087, 4.663, 11.09], [3.914, 7.117, 8.89], [10.159, 9.804, 7.728], [5.877, 1.332, 11.617], [6.037, 6.415, 6.905], [4.265, 3.652, 8.871], [9.902, 8.862, 16.614], [5.82, 1.936, 10.089], [1.465, 3.845, 9.271], [2.56, 5.516, 12.381], [0.844, 1.93, 6.57], [7.196, 6.24, 8.064], [6.655, 10.052, 5.713], [10.175, 5.834, 5.584], [1.665, 1.475, 11.86], [0.36, 6.136, 9.894], [2.39, 1.992, 7.134], [0.656, 8.383, 10.917], [2.923, 0.712, 11.154], [7.415, 8.677, 6.107], [9.538, 0.037, 12.251], [5.723, 3.331, 17.422], [3.081, 0.892, 9.503], [9.21, 0.554, 8.239], [8.287, 7.394, 8.482], [0.774, 9.191, 15.681], [6.299, 2.237, 5.849], [8.869, 8.301, 5.462], [2.276, 8.291, 10.946], [10.222, 1.77, 7.77], [9.389, 4.283, 10.363], [6.921, 0.053, 11.44], [8.079, 3.779, 11.112], [7.6, 8.695, 7.749], [9.0, 0.123, 9.744], [2.43, 9.941, 7.374], [7.789, 2.9, 13.629], [8.289, 7.766, 18.471], [9.806, 5.382, 20.898], [4.491, 5.589, 18.897], [6.268, 8.966, 24.526], [7.748, 3.997, 16.846], [1.043, 8.068, 18.735], [2.77, 8.969, 24.528], [9.668, 3.862, 17.25], [4.508, 8.679, 18.812], [7.96, 1.365, 20.27], [9.739, 7.912, 20.528], [4.515, 6.564, 22.524], [3.466, 0.856, 18.276], [5.173, 0.056, 15.764], [4.513, 2.566, 24.1], [9.766, 6.527, 24.485], [1.016, 9.288, 22.715], [2.766, 3.714, 24.538], [6.21, 5.42, 20.929], [6.264, 1.273, 24.471], [2.091, 9.258, 16.631], [2.767, 10.403, 22.994], [1.009, 1.318, 22.515], [6.268, 10.404, 22.998], [4.512, 1.313, 22.514], [7.485, 0.236, 14.4], [9.768, 10.408, 23.001], [9.768, 8.971, 24.533], [9.655, 2.54, 20.527], [4.518, 9.286, 22.709], [8.017, 1.317, 22.519], [4.518, 7.82, 24.104], [0.852, 1.314, 20.41], [6.099, 3.991, 19.439], [1.014, 2.566, 24.105], [2.737, 4.439, 19.012], [6.261, 3.714, 24.528], [1.032, 6.841, 20.39], [8.09, 6.658, 20.36], [9.882, 4.047, 19.186], [8.019, 7.82, 24.105], [2.766, 7.96, 20.491], [6.265, 5.154, 23.004], [2.765, 5.155, 23.01], [4.526, 6.987, 20.334], [7.303, 3.21, 15.101], [1.017, 7.822, 24.11], [9.765, 1.275, 24.475], [7.075, 5.8, 16.669], [2.778, 0.363, 20.802], [0.961, 5.462, 18.889], [9.767, 5.157, 23.011], [8.02, 6.566, 22.523], [2.601, 9.438, 18.546], [0.806, 0.097, 18.829], [6.28, 2.532, 20.776], [8.017, 4.04, 22.718], [8.021, 9.289, 22.712], [2.72, 5.38, 20.843], [2.767, 6.527, 24.481], [6.414, 7.854, 20.28], [2.762, 1.272, 24.466], [1.016, 4.041, 22.723], [6.27, 6.524, 24.475], [6.502, 9.239, 18.745], [7.65, 8.073, 14.593], [4.512, 4.037, 22.713], [8.015, 2.568, 24.105], [9.764, 3.717, 24.537], [4.63, 1.206, 20.283], [4.14, 3.077, 19.652], [1.013, 6.568, 22.527], [3.405, 4.959, 13.717], [9.306, 2.344, 13.707], [1.342, 2.986, 19.378], [2.858, 3.706, 15.049], [8.227, 7.382, 16.413], [10.332, 6.55, 13.89], [1.045, 5.323, 12.892], [8.271, 10.364, 18.868], [9.853, 9.149, 18.816], [0.297, 1.159, 13.318], [9.742, 0.117, 20.942], [6.422, 9.496, 14.826], [1.487, 2.832, 14.464], [7.972, 5.137, 19.071], [5.436, 8.973, 13.389], [5.92, 0.741, 18.63], [0.65, 0.124, 14.911], [9.435, 5.998, 15.48], [6.068, 7.519, 11.854], [0.91, 8.055, 14.511], [7.832, 2.797, 18.764], [4.078, 2.496, 15.319], [4.92, 1.524, 17.047], [2.58, 4.326, 16.667], [6.731, 8.828, 16.757], [6.264, 10.479, 20.882]]}, "structure_after_r2SCAN": {"cell_angstrom": [10.5, 10.5, 30.0], "elements": "Si O O Si O O Si O O O O O O O O O O O Si Si O Si O O O O Si Si O O Si O O Si Si O Si O Si Si O O O O Si Si O O O O O O O Si Si O O O Si Si Si O O Si O O O Si O O O Si O O O O Hf O O O O Hf O O O O Hf O O O O O O Hf O Hf O O Hf O O O O Hf Hf Hf Hf Hf O Hf Hf Hf Hf O Hf Hf Hf O Hf O O O O Hf O Hf O O O O O O O O O O Hf O O Hf O Hf O O O O O Mo Sn Sn O O Sn Sn O Mo O O O O O O Sn O O O Sn O O O", "tags": "00100110100011011001000010011011101100100111100001101101110010010111010111121121111211222212122221221222112121112122112211122111221212221122211211111111111111111111111111", "positions_angstrom": [[9.808, 4.388, 6.258], [6.827, 3.411, 8.052], [9.363, 6.767, 12.166], [0.954, 9.727, 6.706], [6.502, 7.398, 5.71], [4.988, 6.92, 10.106], [2.952, 4.485, 9.424], [2.878, 5.903, 8.614], [8.6, 7.593, 10.026], [0.759, 0.532, 5.72], [5.803, 4.938, 6.262], [9.678, 7.114, 7.714], [8.046, 4.163, 12.625], [4.277, 1.081, 11.866], [9.866, 4.404, 7.873], [2.886, 8.24, 9.458], [8.37, 2.12, 11.022], [4.779, 7.23, 7.547], [6.358, 0.833, 6.694], [8.432, 0.495, 11.149], [8.28, 4.0, 5.864], [10.03, 7.358, 6.15], [0.396, 3.266, 5.766], [7.738, 0.859, 7.592], [6.685, 4.238, 10.418], [0.888, 8.255, 6.024], [6.811, 3.658, 6.456], [10.017, 7.192, 10.765], [2.74, 9.634, 11.596], [4.859, 0.7, 7.41], [0.055, 4.619, 9.298], [2.713, 7.028, 11.936], [6.453, 2.156, 12.724], [3.263, 0.778, 7.844], [5.834, 3.348, 9.322], [3.105, 4.626, 11.053], [3.914, 7.117, 8.89], [10.159, 9.804, 7.728], [5.834, 1.272, 11.517], [6.037, 6.415, 6.905], [4.265, 3.652, 8.871], [9.834, 8.701, 16.402], [5.8, 1.903, 10.014], [1.476, 3.824, 9.247], [2.532, 5.458, 12.319], [0.844, 1.93, 6.57], [7.196, 6.24, 8.064], [6.655, 10.052, 5.713], [10.175, 5.834, 5.584], [1.611, 1.45, 11.792], [0.357, 6.113, 9.875], [2.39, 1.992, 7.134], [0.621, 8.352, 10.915], [2.883, 0.675, 11.123], [7.415, 8.677, 6.107], [9.464, -0.069, 12.223], [5.63, 3.16, 17.165], [3.066, 0.871, 9.492], [9.21, 0.554, 8.239], [8.287, 7.394, 8.482], [0.739, 9.002, 15.498], [6.299, 2.237, 5.849], [8.869, 8.301, 5.462], [2.241, 8.269, 10.953], [10.222, 1.77, 7.77], [9.42, 4.224, 10.35], [6.873, 0.007, 11.34], [8.102, 3.719, 11.065], [7.6, 8.695, 7.749], [9.0, 0.072, 9.725], [2.43, 9.941, 7.374], [7.766, 2.786, 13.51], [8.215, 7.566, 18.218], [9.743, 5.197, 20.569], [4.466, 5.404, 18.641], [6.196, 8.764, 24.218], [7.665, 3.882, 16.632], [0.945, 7.908, 18.505], [2.698, 8.767, 24.22], [9.586, 3.519, 17.029], [4.453, 8.5, 18.567], [7.869, 1.134, 20.008], [9.643, 7.731, 20.263], [4.443, 6.361, 22.216], [3.439, 0.664, 18.007], [5.048, -0.15, 15.452], [4.441, 2.363, 23.792], [9.695, 6.325, 24.177], [0.945, 9.086, 22.407], [2.695, 3.512, 24.23], [6.176, 5.236, 20.622], [6.192, 1.07, 24.163], [2.056, 9.032, 16.446], [2.695, 10.201, 22.687], [0.937, 1.115, 22.207], [6.197, 10.202, 22.69], [4.441, 1.111, 22.207], [7.398, 0.054, 14.169], [9.696, 10.205, 22.693], [9.696, 8.769, 24.225], [9.52, 2.346, 20.082], [4.446, 9.084, 22.401], [7.945, 1.114, 22.211], [4.447, 7.617, 23.797], [0.795, 1.135, 20.107], [5.97, 3.81, 19.194], [0.942, 2.363, 23.797], [2.724, 4.275, 18.724], [6.19, 3.512, 24.22], [0.978, 6.675, 20.124], [8.017, 6.436, 20.077], [9.977, 3.91, 18.901], [7.948, 7.618, 23.798], [2.702, 7.801, 20.199], [6.193, 4.952, 22.696], [2.694, 4.953, 22.703], [4.467, 6.816, 20.077], [7.178, 3.093, 14.948], [0.946, 7.619, 23.802], [9.693, 1.073, 24.168], [6.923, 5.706, 16.55], [2.69, 0.157, 20.465], [0.948, 5.316, 18.574], [9.695, 4.955, 22.704], [7.948, 6.363, 22.215], [2.529, 9.233, 18.354], [0.733, -0.054, 18.527], [6.222, 2.337, 20.488], [7.946, 3.837, 22.41], [7.949, 9.086, 22.405], [2.662, 5.227, 20.539], [2.695, 6.324, 24.173], [6.364, 7.657, 20.02], [2.691, 1.07, 24.158], [0.944, 3.839, 22.415], [6.198, 6.322, 24.168], [6.417, 9.043, 18.5], [7.563, 7.854, 14.362], [4.44, 3.834, 22.405], [7.943, 2.366, 23.797], [9.692, 3.514, 24.229], [4.548, 1.023, 20.008], [4.066, 2.892, 19.399], [0.941, 6.366, 22.219], [3.412, 4.89, 13.637], [9.259, 2.206, 13.725], [1.314, 2.836, 19.145], [2.843, 3.581, 14.865], [8.14, 7.256, 16.178], [10.268, 6.308, 13.805], [1.037, 5.146, 12.836], [8.18, 10.177, 18.588], [9.771, 8.989, 18.56], [0.254, 1.054, 13.22], [9.672, -0.054, 20.62], [6.341, 9.31, 14.557], [1.458, 2.717, 14.322], [7.928, 4.85, 18.748], [5.418, 8.732, 13.099], [5.86, 0.596, 18.311], [0.666, -0.064, 14.743], [9.321, 5.77, 15.396], [6.068, 7.105, 11.828], [0.852, 7.807, 14.395], [7.6, 2.51, 18.348], [4.063, 2.346, 15.068], [4.846, 1.33, 16.722], [2.588, 4.173, 16.507], [6.65, 8.696, 16.504], [6.182, 10.277, 20.545]]}, "run_times": ["melt and quench of 2 cells with the learned potential PET-MAD, 64 runs (170 atoms): 3,435 to 5,877 s each on 4 vCPUs (AMD EPYC, Intel Xeon).", "r²SCAN relaxation, 128 runs (170 atoms): 149 to 1,060 s each on 16 vCPUs (AMD EPYC, Intel Xeon).", "HSE06 single point, 3 runs (170 atoms): 478 to 799 s each on 16 vCPUs (AMD EPYC, Intel Xeon)."]}